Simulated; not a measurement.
{"material": "HfO2 with Ca on 3.12% of the cation sites and compensating vacancies on 1.56% of the O sites, as a (111) film at +1% biaxial strain", "series": ["Fluorite oxides with 1 Ca on cation sites and 1 anion vacancy, in a cell of 32 formula units, as a (111) film at +1% strain: the host changes", "HfO2 with 1 X on cation sites and 1 anion vacancy, in a cell of 32 formula units, as a (111) film at +1% strain: the element X changes", "HfO2 with 1 Ca on cation sites and 1 anion vacancy, in a cell of 32 formula units, as a (111) film: the strain changes"], "method": "Plane-wave PAW DFT in our DFT code, with static nuclei, in a neutral periodic cell of 32 formula units, Hf31CaO63. Structures were searched with the learned potential PET-MAD, which also proposed the steps, and relaxed on r²SCAN+rVV10's forces at the k-point (¼, ¼, ¼). Values in r²SCAN, PBEsol and LDA are each relaxed again in that functional, on its own lattice, and HSE06's are single points on the r²SCAN+rVV10 structures. Energies, gaps and charges are taken on four k-points that include Γ, after a search for lower electronic states, which also tries spin in the main method, and in the others if the gap is narrow. A gap is between the last filled and the first empty level there, a defect's included. The smooth cutoff is centred at 570 eV, or 510 eV in HSE06. The film is a bulk cell with no surfaces, whose plane is held at this strain from the same composition's stress-free polar phase (positive is tensile). It can stretch and shear out of that plane. The polar phase's long axis is a, its polar and spacer layers alternate along b, and its polar axis is c. Space groups are those of the pure oxides. The starting state was tested for a plateau by relaxing its atoms further, towards 0.001 eV/Å, and then its cell if they moved, and any fall of over 0.5 meV per formula unit was kept. The reversed states and any minimum on a route weren't tested so. The cations are in one fixed quasi-random arrangement. Coordinations are Hoppe's effective ones, with their weighted bond lengths. The dopants' and vacancies' sites aren't searched again in the reversed state, so it can differ in energy. Uniform reversal is a climbing elastic band on which the rows of anions along c are held in step, as is the ions' net shift along a and b. The atoms are otherwise free. A barrier is its top over the starting state. That top wasn't tested for a second unstable direction, so a lower way may lie beside it. The polarisation is half the charge that a reversal moves along c, by Berry phases. Those phases, and the images' and the reversed state's energies, are at (¼, ¼, ¼). The steepest slope is the field along c at which the band's own path would run downhill throughout. Nothing is relaxed in a field, so it only estimates the intrinsic coercive field. Real films switch by nuclei and moving walls, at lower fields. The free path holds no atoms, and its barrier depends on the cell's size. It was searched with PET-MAD, on which its way between the saddles rests. The other methods have only the saddle that is highest in the main one.", "known_errors": ["The checks against measurements give mean differences, for r²SCAN+rVV10 unless another method is named. Our marks were set beforehand. A value's is in brackets, and changes between compositions or stresses have to be within 50% of their size, with 80% going the right way.", "The polarisation by the tetragonal route, against spontaneous ones inferred from Y-doped HfO2 films: 12% off on 3 values (mark 20%). This met our marks.", "That polarisation, against √3 times the remanent one of (111) HfO2 films with Ce, Y or Zr: 2.1 times as large on 5 values (mark 20%); the changes are 46% off; 2 of 2 go the right way. This missed our marks. A remanent value counts only the part of a film that is polar and switches.", "The steepest slope of a uniform reversal's energy against its polarisation, on the route where it's least, against the coercive fields along c of (111) HfO2 films with Ce, Y or Zr: 7.7 times as large on 5 values (mark 50%). This missed our marks. Films switch by nuclei and moving walls.", "Barriers have no measured values. Other dopants weren't checked, nor the effects of vacancies or strain.", "VASP's r²SCAN+rVV10 differs by 4% on 22 barriers (of 74 meV per formula unit on average).", "In undoped crystals, on 24 barriers (of 106 meV per formula unit on average), the differences from the RPA are 5% for r²SCAN+rVV10, 7% for r²SCAN, 5% for PBEsol, 9% for LDA and 12% for HSE06.", "The free path is searched twice, the second time harder, and the lower sound one is kept. ", "Our DFT code warns that the Berry phases' mesh is coarse, but 2×2×4 k-points changed 15 polarisations by 0.3% at most.", "Another quasi-random arrangement of the dopants changed 48 uniform barriers by 11% on average, and 37 meV per formula unit at most."], "starting_state": {"r²SCAN+rVV10": {"a_b_c_A": [5.258, 5.044, 5.079], "angles_deg": [90.7, 90.7, 90.6], "volume_per_cation_site_A3": 33.67, "by_element": {"Ca": {"coordination": 5.9, "bond_A": 2.303, "bader_charge_e": 1.58}, "Hf": {"coordination": 6.6, "bond_A": 2.134, "bader_charge_e": 2.73}, "O": {"coordination": 3.4, "bond_A": 2.136, "bader_charge_e": -1.37}}, "mean_anion_shifts_from_fluorite_A": {"tetragonal_along_a": 0.346, "polar_along_c": 0.268, "antipolar_along_c": 0.269}, "mean_stress_in_the_plane_GPa": 3.7}, "gap_eV": {"r²SCAN+rVV10": 4.05, "HSE06": 5.2}}, "uniform_reversal": {"by the tetragonal structure": {"motion": "The threefold oxygens go back through their fluorite sites, and the same layers end polar.", "barrier_meV_per_formula_unit": {"r²SCAN+rVV10": 61.1, "r²SCAN": 61.1, "PBEsol": 56.8, "LDA": 54.2, "HSE06": 60.2}, "polarisation_uC_per_cm2": {"r²SCAN+rVV10": 47.2, "r²SCAN": 45.6, "PBEsol": 47.8, "LDA": 50.1}, "steepest_slope_as_a_field_there_and_back_MV_per_cm": {"r²SCAN+rVV10": [14.5, 12.1], "r²SCAN": [14.6, 11.1], "PBEsol": [14.3, 11.4], "LDA": [13.7, 11.6]}, "reversed_state's_energy_meV_per_formula_unit": {"r²SCAN+rVV10": 14.1, "r²SCAN": 13.2, "PBEsol": 12.4, "LDA": 13.1}, "r²SCAN+rVV10": {"tetragonal_minimum": "none, so the band may pass by other structures", "polarisation_normal_to_the_film_uC_per_cm2": 27.2, "anions'_mean_travel_against_the_cations_A": 0.518, "effective_charge_of_an_anion_over_that_travel_e": -1.95, "images": {"charge_switched_uC_per_cm2": [0.0, 5.5, 11.7, 18.4, 25.5, 32.9, 43.7, 54.0, 62.8, 73.6, 82.0, 88.6, 94.5], "energy_meV_per_formula_unit": [0.0, 7.2, 24.5, 43.9, 57.0, 61.0, 57.6, 57.7, 59.5, 53.9, 37.3, 21.1, 14.1], "largest_force_left_eV_per_A": 0.04}}, "top": {"r²SCAN+rVV10": {"a_b_c_A": [5.205, 5.068, 5.067], "angles_deg": [90.6, 91.5, 91.0], "volume_per_cation_site_A3": 33.39, "by_element": {"Ca": {"coordination": 6.5, "bond_A": 2.321, "bader_charge_e": 1.58}, "Hf": {"coordination": 6.4, "bond_A": 2.128, "bader_charge_e": 2.73}, "O": {"coordination": 3.2, "bond_A": 2.132, "bader_charge_e": -1.37}}, "mean_anion_shifts_from_fluorite_A": {"tetragonal_along_a": 0.279, "polar_along_c": 0.079, "antipolar_along_c": 0.057}, "mean_stress_in_the_plane_GPa": 1.6}, "gap_eV": {"r²SCAN+rVV10": 4.56, "HSE06": 5.73}}}, "with the layers changing roles": {"motion": "The spacer layers turn polar as the polar ones turn into spacers. Halfway is the Pbcn structure, or the tetragonal one where the antipolar shift vanishes.", "barrier_meV_per_formula_unit": {"r²SCAN+rVV10": 83.9, "r²SCAN": 59.6, "PBEsol": 78.1, "HSE06": 52.2}, "HSE06_along_the_band": {"about": "The r²SCAN+rVV10 top is image 6, where the start is 0. HSE06 was run on each inner image whose r²SCAN+rVV10 energy over the start is positive and exceeds 80% of HSE06's at that top, and its highest counts as its top. Its own path wasn't relaxed.", "energy_by_image_meV_per_formula_unit": {"2": 26.9, "3": 42.8, "4": 49.4, "5": 49.2, "6": 48.0, "7": 49.9, "8": 52.2, "9": 48.5, "10": 35.4}}, "another_way": "In r²SCAN+rVV10 this band keeps an antipolar shift halfway, as the Pbcn structure does. A second band to the same state, begun by the tetragonal structure, has a barrier of 68.9 meV per formula unit. So this route's other values aren't for the lowest way to that state.", "polarisation_uC_per_cm2": {"r²SCAN+rVV10": 48.2, "r²SCAN": 46.3, "PBEsol": 48.6, "LDA": 51.0}, "steepest_slope_as_a_field_there_and_back_MV_per_cm": {"r²SCAN+rVV10": [15.2, 14.3], "r²SCAN": [12.5, 10.9], "PBEsol": [14.8, 13.7]}, "reversed_state's_energy_meV_per_formula_unit": {"r²SCAN+rVV10": 13.8, "r²SCAN": 13.2, "PBEsol": 14.4, "LDA": 16.1}, "no_field": "In LDA the band takes another way, or is too irregular for one.", "antipolar_shift_near_halfway_A": {"r²SCAN+rVV10": 0.29, "r²SCAN": 0.32, "PBEsol": 0.29, "LDA": 0.01}, "r²SCAN+rVV10": {"polarisation_normal_to_the_film_uC_per_cm2": 27.8, "anions'_mean_travel_against_the_cations_A": 0.53, "effective_charge_of_an_anion_over_that_travel_e": -1.95, "images": {"charge_switched_uC_per_cm2": [0.0, 8.0, 17.0, 26.1, 34.8, 42.3, 49.4, 56.6, 64.6, 72.2, 80.3, 88.7, 96.5], "energy_meV_per_formula_unit": [0.0, 12.4, 40.5, 64.7, 78.6, 83.4, 84.1, 84.0, 81.1, 70.1, 48.9, 24.8, 13.8], "largest_force_left_eV_per_A": 0.05}}, "top": {"r²SCAN+rVV10": {"a_b_c_A": [5.469, 4.999, 5.165], "angles_deg": [90.2, 87.5, 88.7], "volume_per_cation_site_A3": 35.26, "by_element": {"Ca": {"coordination": 5.6, "bond_A": 2.291, "bader_charge_e": 1.59}, "Hf": {"coordination": 5.8, "bond_A": 2.088, "bader_charge_e": 2.73}, "O": {"coordination": 2.9, "bond_A": 2.093, "bader_charge_e": -1.37}}, "mean_anion_shifts_from_fluorite_A": {"tetragonal_along_a": 0.457, "polar_along_c": -0.002, "antipolar_along_c": 0.294}, "mean_stress_in_the_plane_GPa": 0.5}, "gap_eV": {"r²SCAN+rVV10": 4.26, "HSE06": 5.45}}}, "across the cation planes": {"motion": "The threefold oxygens go on through a plane of cations, by the Pbcm structure. That moves charge the opposite way to the other two routes.", "barrier_meV_per_formula_unit": {"r²SCAN+rVV10": 168.7, "r²SCAN": 178.7, "PBEsol": 167.1, "LDA": 167.3, "HSE06": 193.9}, "polarisation_uC_per_cm2": {"r²SCAN+rVV10": 67.9, "r²SCAN": 69.1, "PBEsol": 67.5, "LDA": 67.2}, "steepest_slope_as_a_field_there_and_back_MV_per_cm": {"r²SCAN+rVV10": [19.8, 18.3], "r²SCAN": [20.1, 19.2], "PBEsol": [20.2, 18.8], "LDA": [21.0, 19.4]}, "reversed_state's_energy_meV_per_formula_unit": {"r²SCAN+rVV10": -0.5, "r²SCAN": -0.7, "PBEsol": -0.6, "LDA": -0.4}, "r²SCAN+rVV10": {"polarisation_normal_to_the_film_uC_per_cm2": 39.1, "anions'_mean_travel_against_the_cations_A": 0.715, "effective_charge_of_an_anion_over_that_travel_e": -2.03, "images": {"charge_switched_uC_per_cm2": [0.0, 7.0, 16.8, 29.8, 46.4, 65.7, 86.1, 104.1, 118.5, 128.9, 135.9], "energy_meV_per_formula_unit": [0.0, 9.5, 46.2, 98.1, 148.1, 168.1, 147.3, 96.6, 42.6, 8.5, -0.5], "largest_force_left_eV_per_A": 0.05}}, "top": {"r²SCAN+rVV10": {"a_b_c_A": [5.292, 4.987, 5.018], "angles_deg": [92.1, 91.0, 90.9], "volume_per_cation_site_A3": 33.08, "by_element": {"Ca": {"coordination": 5.4, "bond_A": 2.298, "bader_charge_e": 1.58}, "Hf": {"coordination": 6.1, "bond_A": 2.118, "bader_charge_e": 2.71}, "O": {"coordination": 3.1, "bond_A": 2.11, "bader_charge_e": -1.36}}, "mean_anion_shifts_from_fluorite_A": {"tetragonal_along_a": 0.348, "polar_along_c": 0.606, "antipolar_along_c": 0.605}, "mean_stress_in_the_plane_GPa": 3.9}, "gap_eV": {"r²SCAN+rVV10": 3.97, "HSE06": 5.05}}}}, "easiest_uniform_route": {"r²SCAN+rVV10": "by the tetragonal structure", "r²SCAN": "with the layers changing roles or by the tetragonal structure (within 2 meV)", "PBEsol": "by the tetragonal structure", "HSE06": "with the layers changing roles", "note": "r²SCAN+rVV10 counts the second band with the layers changing roles. The other methods have only the first bands."}, "lowest_free_path_found": {"search": "PET-MAD relaxed 14 paths, towards 3 reversed states. The one that was kept, by its r²SCAN+rVV10 top, began as the route by the tetragonal structure, taken as a moving front. It has 1 high summit in PET-MAD, of which r²SCAN+rVV10 refined 1. No path began from the second, lower band with the layers changing roles, which might have led to a lower one.", "barrier_meV_per_formula_unit": {"r²SCAN+rVV10": 53.8, "r²SCAN": 54.4, "PBEsol": 49.8, "LDA": 45.4, "HSE06": 53.8}, "r²SCAN+rVV10": {"barrier_eV_per_cell": 1.72, "barrier_over_the_lowest_uniform_one": 0.88, "rows_of_oxygen_at_the_top": {"under a fifth of the way": 0, "on their way": 8, "over four fifths of the way": 0}}, "top": {"r²SCAN+rVV10": {"a_b_c_A": [5.196, 5.066, 5.066], "angles_deg": [90.6, 91.6, 91.1], "volume_per_cation_site_A3": 33.32, "by_element": {"Ca": {"coordination": 6.5, "bond_A": 2.338, "bader_charge_e": 1.59}, "Hf": {"coordination": 6.4, "bond_A": 2.129, "bader_charge_e": 2.73}, "O": {"coordination": 3.3, "bond_A": 2.133, "bader_charge_e": -1.37}}, "mean_anion_shifts_from_fluorite_A": {"tetragonal_along_a": 0.275, "polar_along_c": 0.073, "antipolar_along_c": 0.037}, "mean_stress_in_the_plane_GPa": 1.3}, "gap_eV": {"r²SCAN+rVV10": 4.68, "HSE06": 5.84}}}, "changes": {"from": "HfO2 with Ca on 3.12% of the cation sites and compensating vacancies on 1.56% of the O sites, as a (111) film at 0% biaxial strain", "the barrier to uniform reversal by the tetragonal structure, in meV per formula unit": {"r²SCAN+rVV10": -5.7, "r²SCAN": -9.1, "PBEsol": -5.3, "LDA": -7.0, "HSE06": -2.4, "methods_agree_on_the_sign": "yes"}, "the barrier to uniform reversal with the layers changing roles, in meV per formula unit": {"r²SCAN+rVV10": -7.8, "r²SCAN": -9.6, "PBEsol": -6.1, "HSE06": -9.2, "methods_agree_on_the_sign": "yes among these, but there is no value in LDA", "note": "The other case's record lists a doubt on this."}, "the barrier to uniform reversal across the cation planes, in meV per formula unit": {"r²SCAN+rVV10": 2.4, "r²SCAN": 1.4, "PBEsol": 0.5, "LDA": 3.6, "HSE06": 0.9, "methods_agree_on_the_sign": "too close to tell"}, "the barrier on the lowest free path found, in meV per formula unit": {"r²SCAN+rVV10": 0.9, "PBEsol": -0.6, "methods_agree_on_the_sign": "no", "note": "The two paths lead to different reversed states, by different routes, which the methods can rank differently."}, "the polarisation that reverses by the tetragonal structure, in μC/cm²": {"r²SCAN+rVV10": -2.2, "r²SCAN": -2.3, "PBEsol": -2.1, "LDA": -2.0, "methods_agree_on_the_sign": "yes"}, "the polarisation that reverses across the cation planes, in μC/cm²": {"r²SCAN+rVV10": 1.3, "r²SCAN": 1.4, "PBEsol": 1.2, "LDA": 1.1, "methods_agree_on_the_sign": "yes"}}, "r²SCAN+rVV10_structure_at_the_top_by_the_tetragonal_structure": {"cell_A": [[10.409, -0.009, -0.096], [-0.166, 10.134, -0.096], [-0.166, -0.009, 10.132]], "fractional_positions": {"Ca": "0.0034 0.0023 0.0189", "Hf": "0.0092 0.0103 0.5106; 0.9970 0.2485 0.2579; 0.9936 0.2546 0.7704; 0.0054 0.5043 0.0210; 0.0072 0.5035 0.5054; 0.9974 0.7526 0.2618; 0.0076 0.7376 0.7544; 0.2491 0.9982 0.2585; 0.2354 0.0009 0.7620; 0.2541 0.2370 0.0069; 0.2528 0.2493 0.5099; 0.2508 0.4993 0.2593; 0.2400 0.4958 0.7659; 0.2575 0.7457 0.0114; 0.2558 0.7522 0.5111; 0.5044 0.0023 0.0137; 0.5011 0.0109 0.5129; 0.4941 0.2511 0.2663; 0.4979 0.2565 0.7609; 0.5012 0.4988 0.0135; 0.5031 0.5089 0.5140; 0.4983 0.7504 0.2678; 0.5000 0.7513 0.7585; 0.7493 0.9985 0.2565; 0.7413 0.0131 0.7548; 0.7483 0.2453 0.0157; 0.7590 0.2448 0.5064; 0.7469 0.4944 0.2652; 0.7489 0.5038 0.7650; 0.7407 0.7428 0.0234; 0.7596 0.7491 0.5134", "O": "0.1509 0.1359 0.1477; 0.1010 0.1419 0.3927; 0.1492 0.1298 0.6351; 0.1103 0.1323 0.8806; 0.0941 0.3850 0.1512; 0.1580 0.3930 0.4016; 0.0876 0.3842 0.6474; 0.1514 0.3759 0.8987; 0.1516 0.6264 0.1364; 0.1033 0.6400 0.3912; 0.1492 0.6342 0.6418; 0.1015 0.6180 0.8867; 0.1092 0.8748 0.1643; 0.1640 0.8998 0.4141; 0.0887 0.8858 0.6508; 0.1467 0.8664 0.8931; 0.3992 0.1204 0.1382; 0.3534 0.1259 0.3879; 0.3971 0.1267 0.6369; 0.3536 0.1053 0.8929; 0.3448 0.3672 0.1484; 0.4046 0.3727 0.3992; 0.3408 0.3698 0.6520; 0.4024 0.3580 0.9025; 0.4008 0.6203 0.1419; 0.3533 0.6258 0.3890; 0.3985 0.6249 0.6378; 0.3503 0.6104 0.8937; 0.3528 0.8709 0.1455; 0.4071 0.8714 0.3978; 0.3431 0.8705 0.6531; 0.4152 0.8550 0.9043; 0.6446 0.1210 0.1371; 0.6034 0.1282 0.3874; 0.6442 0.1434 0.6373; 0.5989 0.1314 0.8880; 0.5955 0.3719 0.1450; 0.6533 0.3793 0.3988; 0.5887 0.3995 0.6570; 0.6541 0.3856 0.8997; 0.6455 0.6180 0.1432; 0.6043 0.6304 0.3923; 0.6518 0.6408 0.6433; 0.6000 0.6319 0.8930; 0.6006 0.8710 0.1451; 0.6601 0.8812 0.3994; 0.5907 0.8953 0.6534; 0.6815 0.8924 0.9045; 0.8846 0.1312 0.1438; 0.8544 0.1133 0.3908; 0.8970 0.1202 0.6378; 0.8499 0.1331 0.8825; 0.8462 0.3752 0.1447; 0.9041 0.3646 0.3980; 0.8343 0.3640 0.6524; 0.9004 0.3898 0.8919; 0.8960 0.6230 0.1396; 0.8522 0.6164 0.3926; 0.9009 0.6121 0.6380; 0.8559 0.6628 0.8841; 0.8512 0.8691 0.1413; 0.9097 0.8639 0.4028; 0.8441 0.8618 0.6715"}}, "notes_on_the_results": {"doubts": ["In LDA the band with the layers changing roles settled on another way than in r²SCAN+rVV10, so its top (64.6 meV per formula unit) isn't counted as this route's barrier."]}, "run_times": ["tighter r²SCAN+rVV10 relaxations of the phases in our DFT code, 6 runs (95 atoms): 114 to 136 s each on 8 vCPUs (Intel Xeon).", "one route's r²SCAN+rVV10 relaxations and elastic bands in our DFT code, with starts and steps from PET-MAD, 4 runs (95 atoms): 551 to 1,569 s each on 8 vCPUs (AMD EPYC, Intel Xeon).", "a search for paths with PET-MAD, and its r²SCAN+rVV10 saddles in our DFT code, 2 runs (95 atoms): 1,207 to 1,515 s each on 16 vCPUs (Intel Xeon).", "r²SCAN+rVV10 single points in our DFT code, with a search for lower electronic states and Bader charges (95 atoms): 2,275 s on 8 vCPUs (Intel Xeon).", "the phases, bands and saddle relaxed again in r²SCAN, in our DFT code, with steps from PET-MAD (95 atoms): 2,286 s on 8 vCPUs (Intel Xeon).", "tighter r²SCAN relaxations of the phases in our DFT code (95 atoms): 890 s on 8 vCPUs (Intel Xeon).", "r²SCAN single points in our DFT code, with a search for lower electronic states (95 atoms): 1,472 s on 8 vCPUs (Intel Xeon).", "the phases, bands and saddle relaxed again in PBEsol, in our DFT code, with steps from PET-MAD (95 atoms): 4,625 s on 8 vCPUs (Intel Xeon).", "tighter PBEsol relaxations of the phases in our DFT code (95 atoms): 246 s on 8 vCPUs (AMD EPYC).", "PBEsol single points in our DFT code, with a search for lower electronic states (95 atoms): 384 s on 8 vCPUs (Intel Xeon).", "the phases, bands and saddle relaxed again in LDA, in our DFT code, with steps from PET-MAD (95 atoms): 2,436 s on 8 vCPUs (AMD EPYC).", "tighter LDA relaxations of the phases in our DFT code (95 atoms): 261 s on 8 vCPUs (Intel Xeon).", "LDA single points in our DFT code, with a search for lower electronic states (95 atoms): 295 s on 8 vCPUs (Intel Xeon).", "HSE06 single points in our DFT code, with a search for lower electronic states (95 atoms): 4,140 s on 16 vCPUs (Intel Xeon).", "r²SCAN+rVV10 single points in our DFT code, with a search for lower electronic states and Berry phases (95 atoms): 2,106 s on 8 vCPUs (AMD EPYC).", "r²SCAN single points in our DFT code, with a search for lower electronic states and Berry phases (95 atoms): 3,527 s on 8 vCPUs (Intel Xeon).", "PBEsol single points in our DFT code, with a search for lower electronic states and Berry phases (95 atoms): 960 s on 8 vCPUs (Intel Xeon).", "LDA single points in our DFT code, with a search for lower electronic states and Berry phases (95 atoms): 997 s on 8 vCPUs (Intel Xeon).", "r²SCAN+rVV10 single points in our DFT code, with a search for lower electronic states (95 atoms): 301 s on 8 vCPUs (Intel Xeon).", "HSE06 single points in our DFT code, with a search for lower electronic states (95 atoms): 79 s on one H100."]}